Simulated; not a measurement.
{"formula": "CoFe3Sb2(PO4)6", "space_group": "R3", "property": "band gap and magnetic moments under pressure", "method": {"name": "r²SCAN+U (U = 2.3 eV on Co and 2.5 eV on Fe), from cells of slightly less and more volume with the shape and atoms relaxed, at 0 K", "program": "dft", "known_error": "In our tests of r²SCAN on nine mostly stiff crystals without moments, the gap's dE/d ln V was on average 1.0 eV from the measured one and its dE/dP 7 meV per GPa, though a soft crystal's error per GPa can be many times that, and those tests say nothing of a magnet's slopes."}, "notes": ["The slopes leave out spin–orbit coupling, which can change them.", "The remaining notes are on the crystal's structure and ground state.", "In our tests on oxides, the gap in r²SCAN with a U missed measured ones by 0.5 eV on average, and was about as often too wide as too narrow.", "r²SCAN+U can choose the wrong magnetic order, or give one to a crystal that really has none."], "caution": "The crystal's structure or ground state is in some doubt; see the notes after the results.", "structure": {"cell": {"a": 8.559, "c": 22.324}, "sites": [["Co", "3a", 0, 0, 0.0129], ["Fe", "3a", 0, 0, 0.207], ["Fe", "3a", 0, 0, 0.5097], ["Fe", "3a", 0, 0, 0.7075], ["Sb", "3a", 0, 0, 0.3716], ["Sb", "3a", 0, 0, 0.8775], ["P", "9b", 0.0016, 0.2906, 0.1025], ["P", "9b", -0.0008, 0.7081, 0.6033], ["O", "9b", 0.0422, 0.2174, 0.0453], ["O", "9b", 0.0221, 0.8137, 0.5457], ["O", "9b", -0.0047, 0.816, 0.2652], ["O", "9b", 0.0377, 0.1989, 0.7649], ["O", "9b", 0.149, 0.6894, 0.3261], ["O", "9b", 0.1338, 0.4747, 0.8261], ["O", "9b", 0.1653, 0.4937, 0.1038], ["O", "9b", 0.1864, 0.7091, 0.6074]], "relaxed_in": "r²SCAN+U (U = 2.3 eV on Co and 2.5 eV on Fe)", "starting_structure": "a calculated one from the Materials Project"}, "values": {"gap_slope_with_pressure_meV_per_GPa": null, "gap_slope_with_log_volume_eV": null, "least_direct_gap_slope_with_log_volume_eV": null, "log_moment_slope_with_log_volume": null, "hydrostatic_bulk_modulus_GPa": null}, "ground_state": {"method": "r²SCAN+U", "program": "dft", "energy_above_hull_meV_per_atom": 73, "band_gap_eV": 1.53, "band_gap_with_spin_orbit_eV": 1.47, "magnetic_order": "ferrimagnetic", "kind_of_order_is_decided_in_this_method": false}, "notes_on_the_results": {"notes": ["Under pressure the structure rearranges, with atoms moving by up to 0.13 Å, so the numbers that follow may be far off, and don't count as results. With 2% less and more volume (steps of 0.02 in ln V), and the shape and atoms relaxed, in the same magnetic order, the pressure changes by +1.07 and −1.33 GPa, which is a bulk modulus of 59.9 GPa. Each 1% of volume changes a by 0.37% and c by 0.27%. The r²SCAN+U gap changes by −24 meV when squeezed and by −34 meV when stretched. Those make no single slope, as the top of the valence bands moves to another k-point when squeezed. The squeezed side alone gives a dE/d ln V of 1.19 eV and the stretched side −1.69, and neither counts as a result. The least direct gap changes by +35 meV when squeezed and by −31 meV when stretched, so its dE/d ln V is −1.67 eV and its dE/dP is 27.9 meV per GPa. The integral of the spin density's size, which is 0.52 μB per atom, changes by −0.04% when squeezed and by +0.04% when stretched, so d ln m/d ln V is 0.02. The net moment doesn't change.", "The remaining notes are on the crystal's structure and ground state.", "The crystal's relaxation moved far from the starting structure."]}, "run_times": {"this_property": ["r²SCAN+U relaxation in a fixed cell, 7 runs (36 atoms, 98 k-points, spin-polarised): from 83 s (6 steps) to 4.4 min (8 steps) on 16 vCPUs, summing to 20 min.", "r²SCAN+U single point with band energies, 3 runs (36 atoms, 98 k-points, spin-polarised): from 66 s (bands at 31 k-points) to 92 s (bands at 32 k-points) on 16 vCPUs (Intel Xeon), summing to 4.0 min.", "Together these used 6.4 vCPU-hours."]}}